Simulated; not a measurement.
{"formula": "Sr2V2O7", "space_group": "C2/m", "property": "point defect", "of": {"defect": "W on V's site"}, "method": {"name": "HSE06 supercell at one k-point, with the atoms held where r²SCAN left them after a search in PBEsol, and corrected for its size", "program": "VASP 6.6.1, with our DFT code for the band gap and the permittivities, and pydefect 0.10.1 for the correction"}, "notes": ["Charges from +1 to −1 were calculated, in a supercell of 55 atoms whose images lie 9.7 Å apart. There, at one mean-value k-point, away from Γ, VASP relaxed eleven defect structures with PBEsol, and then, with r²SCAN, the best at each charge that the defect held. A relaxation stops, often at its first step in the second functional, once it is predicted to gain under 4 meV more in the first or 8 meV in the second, and that gain is counted. One that runs out of steps may have up to 50 meV left. The size correction (after Kumagai and Oba) uses a static permittivity of 7.9 to 9.2 by axis.", "Only the nearest neighbours are listed, so longer bonds may be left out.", "In such a compound of V, HSE06's gap may be too wide as well as too narrow, and the levels' depths err with it.", "Spin–orbit coupling is left out, though it is strong in the 5d shell of W, so any level or spin that involves that shell is less sure.", "The remaining notes are on the crystal's structure and ground state.", "In our tests on thirteen oxides of pentavalent V, the gap in r²SCAN was from 13% narrower than the measured one to 30% wider, and more often wider."], "caution": "Some of these results are doubtful; see the notes after them.", "values": {"host_band_gap_eV": 4.89, "transition_levels": [{"charges": "+1/0", "above_valence_band_eV": 3.59, "below_conduction_band_eV": 1.31}]}, "structure": {"cell": {"a": 7.604, "b": 9.711, "c": 4.994, "beta": 101.29}, "sites": [["Sr", "4g", 0, 0.3012, 0], ["V", "4i", 0.2186, 0, 0.4168], ["O", "2c", 0, 0, 0.5], ["O", "4i", 0.3717, 0, 0.7096], ["O", "8j", 0.2408, 0.143, 0.2331]], "relaxed_in": "r²SCAN", "starting_structure": "a calculated one from the Alexandria database"}, "ground_state": {"method": "r²SCAN", "program": "our DFT code", "energy_above_hull_meV_per_atom": 26, "magnetic_order": "none"}, "notes_on_the_results": {"notes": ["VASP then ran HSE06 on two of the defect's structures and on the perfect cell, with the atoms held. Those are the states that were stable in r²SCAN or might become so, with any other spin that lay lowest in PBEsol but that neither of the two could hold, and the hybrid hasn't tested any other charge. The valence-band top is the perfect cell's highest level, moved by r²SCAN's step from its k-point to the true top, and the gap of 4.9 eV is HSE06's by our DFT code.", "As the Fermi level rises through the gap, the defect's charge goes from +1 to 0. (+1/0) lies 3.59 eV above the valence-band top and 1.31 eV below the conduction-band bottom. No negative state was found to be stable in the gap.", "Counting from the valence-band top, the study from r²SCAN's energies, in the same gap, has (+1/0) at 3.81 eV.", "At a charge of +1, it has 4 O at 1.76 to 1.82 Å, where V had 4 O at 1.68 to 1.79 Å. At a charge of 0, with one unpaired electron and 89% of the atoms' spin on one V, it has 5 O at 1.78 to 2.13 Å, where V had 4 O at 1.68 to 1.79 Å, and lies 0.4 Å off the site, and one O atom has moved 0.8 Å towards the defect's site.", "At a charge of 0, HSE06 leaves a force of 0.8 eV/Å, net of any in the perfect cell, on an atom, so that state might gain up to some tenths of an eV by relaxing.", "Where W has a partly filled d or f shell, its levels are less sure, since its structures and spins come from semilocal functionals, and a hybrid too can misplace such a shell. At a charge of −1 the extra electrons spread widely from each of the search's usual starting structures that settled in PBEsol, whose conduction band lies too low. A DX centre isn't ruled out.", "The remaining notes are on the crystal's structure and ground state.", "The crystal lies 26 meV per atom above another structure of this formula, in space group P4_1."], "on_the_method": {"known_error": "Twenty donors' levels were 0.13 eV from measured ones on average, but the eight deeper than 0.1 eV were 0.3 off and the worst 1.2."}}, "run_times": {"this_property": ["Our DFT code, r²SCAN single point (11 atoms, 48 k-points): 9 s on 4 vCPUs (AMD EPYC).", "Our DFT code, HSE06 single point with band energies (11 atoms, 36 k-points, bands at 4 k-points): 41 s on 16 vCPUs (AMD EPYC).", "Our DFT code, r²SCAN single point with band energies (11 atoms, 135 k-points, bands at 4 k-points): 10 s on 4 vCPUs (AMD EPYC).", "Our DFT code, r²SCAN DFPT Γ-point phonons, permittivity and Born charges with their ground state (11 atoms, 48 k-points, further k-points of its own for the field's response): 23 s on 16 vCPUs (AMD EPYC).", "pydefect, finite-size charge corrections, 11 runs: 2 s each on 4 vCPUs, summing to 22 s.", "Its runs, timed or not, include those on the perfect crystal, and the semilocal search for the defect's structures."]}}